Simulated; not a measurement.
{"formula": "HfNb3Ga2C2", "space_group": "P3m1", "property": "electric field gradients and quadrupole couplings", "method": {"name": "r²SCAN", "program": "dft", "known_error": "In our tests on 74 crystals, 83 quadrupole couplings of various elements lay typically 10% from the measured ones, and within 25% four times in five, though small ones can be far off."}, "notes": ["The gradients are for atoms at rest. Vzz is the tensor's principal value of largest size. A coupling is the size of eQVzz/h, for the isotope's tabulated quadrupole moment Q (Stone, IAEA, INDC(NDS)-0833, 2021). A site's number counts its element's sites in the structure's order.", "Spin–orbit coupling is left out, which can move the gradients at and beside Hf. In our tests it moved some heavy elements' by next to nothing, and Bi's in Bi₂Se₃ by over half."], "structure": {"cell": {"a": 3.164, "c": 13.674}, "sites": [["Hf", "1a", 0, 0, 0], ["Nb", "1a", 0, 0, 0.323], ["Nb", "1b", "1/3", "2/3", 0.5002], ["Nb", "1b", "1/3", "2/3", 0.8159], ["Ga", "1a", 0, 0, 0.6577], ["Ga", "1b", "1/3", "2/3", 0.1655], ["C", "1c", "2/3", "1/3", 0.4113], ["C", "1c", "2/3", "1/3", 0.9062]], "relaxed_in": "r²SCAN", "starting_structure": "a calculated one, made by putting other elements into a structure from the Materials Project or the Crystallography Open Database and relaxing it with the learned potential PET-OMat"}, "values": {"sites": {"Hf": {"Vzz_1e21_V_per_m2": 10.9, "asymmetry": 0.0, "isotope": "177Hf", "quadrupole_coupling_size_MHz": 888, "highest_NQR_line_MHz": 190}, "Nb1": {"Vzz_1e21_V_per_m2": 1.4, "asymmetry": 0.0, "isotope": "93Nb", "quadrupole_coupling_size_MHz": 10.8, "highest_NQR_line_MHz": 1.81}, "Nb2": {"Vzz_1e21_V_per_m2": 2.86, "asymmetry": 0.0, "isotope": "93Nb", "quadrupole_coupling_size_MHz": 22.1, "highest_NQR_line_MHz": 3.68}, "Nb3": {"Vzz_1e21_V_per_m2": 1.46, "asymmetry": 0.0, "isotope": "93Nb", "quadrupole_coupling_size_MHz": 11.3, "highest_NQR_line_MHz": 1.89}, "Ga1": {"Vzz_1e21_V_per_m2": -14.1, "asymmetry": 0.0, "Vzz_axis": "along c", "isotope": "69Ga", "quadrupole_coupling_size_MHz": 58.4, "highest_NQR_line_MHz": 29.2}, "Ga2": {"Vzz_1e21_V_per_m2": -14.4, "asymmetry": 0.0, "Vzz_axis": "along c", "isotope": "69Ga", "quadrupole_coupling_size_MHz": 59.7, "highest_NQR_line_MHz": 29.9}, "C1": {"Vzz_1e21_V_per_m2": 0.05, "asymmetry": 0.0}, "C2": {"Vzz_1e21_V_per_m2": 0.09, "asymmetry": 0.0}}}, "ground_state": {"method": "r²SCAN", "program": "dft", "energy_above_hull_meV_per_atom": 11, "magnetic_order": "none"}, "notes_on_the_results": {"notes": ["By Löwdin's projections, Ga1's p orbital along the axis of Vzz holds 0.98 electrons, and the two across it 0.63 each on average; Ga2's p orbital along the axis of Vzz holds 1.01 electrons, and the two across it 0.64 each on average. These counts move charge from anions to cations, so they compare only between sites with like neighbours, and to about 0.03 electron. In our tests such counts followed large changes of a gradient, but not always those of about 10%.", "At Hf, Nb1, Nb2, Nb3, C1 and C2, a coarser mesh of k-points may change the gradient by up to a quarter, or by 0.04 × 10²¹ V/m² where it is small."]}, "run_times": {"this_property": ["r²SCAN single point with electric field gradients, 2 runs (8 atoms): 14 s (2,000 k-points) and 26 s (3,528 k-points) on 16 vCPUs (AMD EPYC).", "r²SCAN single point (8 atoms, 972 k-points): 38 s on 4 vCPUs (AMD EPYC).", "Together these used 13 vCPU-minutes."]}}